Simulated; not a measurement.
{"material": "amorphous Sn₈Te₈₅S₇", "family": "selector and phase-change alloys", "design": {"base": "Te", "second": "Sn", "second_percent": 8, "third": "S", "third_percent": 7, "fourth": null, "fourth_percent": 0}, "nominal_atomic_percent": {"S": 7.0, "Sn": 8.0, "Te": 85.0}, "method": "A learned potential (a NEP) cooled 6 melts of about 100 atoms (starting temperature 1200 K) at 0.7 to 2.1 K/ps, under 0.3 GPa, and another, PET-MAD, annealed them. r²SCAN+rVV10 then relaxed each glass's atoms and volume at 0 K. The melts were cooled under a load, which was chosen to bring six trial glasses near their measured densities. So fast a quench leaves more disorder than a real glass has, and the composition may really crystallise or unmix. VASP then calculated the cells in r²SCAN+rVV10 at one k-point, without spin. A learned potential proposes how the ions follow a strain or a field, and directions in which it slides are pinned. That can leave one cell's modulus a fifth too high. The moduli are Voigt's averages, an upper bound. Neighbours are counted within 0.4 Å of the sum of their covalent radii but not across four-membered rings, and their means are over the atoms. The mean bond length averages each kind of bond's median. The formation energy is from the elements' crystals and molecules, with no correction. The electrons' responses are plain r²SCAN's. The spectrum is of independent electrons on a finer mesh, with the empty bands raised by HSE06's shift. Tauc's line is fitted where α is 100,000 to 400,000 per cm. The index is at 1550 nm, from that spectrum alone. The index leaves out the defects' absorption, below the Tauc gap or under 0.25 eV in r²SCAN. A nearly gapless cell's index can be a fifth from the others'.", "check_against_measurements": {"summary": "Against measurements on chalcogenide films and glasses, this method's mean error, and its root-mean-square error in a change, were: density 3% low and 4% (32 cases, and 1 with no value); Young's modulus 14% low and 20% (32 cases); index 7% high and 11% (18 cases); dielectric constant κ 4% high and 24% (8 cases, and 2 with no value); Tauc gap 22% low and 29% (27 cases). Over amorphous materials of all sorts, they were 1% high and 2% for 50 bond lengths, and 1% high and 13% for 53 coordination numbers. Between like materials the Tauc gap did no better than predicting no change. There were too few cases to judge dielectric constant κ. No formation energy or thermal conductivity was compared.", "properties": {"density": {"bar": "met", "least_change_taken_as_resolved": "10%"}, "Young's modulus": {"bar": "missed, with an error in a change of 20%, against a bar of 13% and 44% for predicting no change", "least_change_taken_as_resolved": "22%"}, "refractive index": {"bar": "missed, with an error in a change of 11%, against a bar of 3.5% and 22% for predicting no change", "least_change_taken_as_resolved": "13%"}, "mean bond length": {"bar": "missed, with an error in a change of 2.7% among films, against a bar of 2% and 22% for predicting no change", "least_change_taken_as_resolved": "4%"}, "mean coordination number": {"bar": "missed, with an error in a change of 13% (15% among films), against a bar of 10% and 69% for predicting no change", "least_change_taken_as_resolved": "17%"}}, "failed": {"Tauc gap, between like materials": "an error in a change of 29%, against a bar of 9% and 24% for predicting no change"}}, "remarks": ["Tauc's line is fitted to the cells' mean r²SCAN spectrum of independent electrons, raised by that much, where α is 100,000 to 400,000 cm⁻¹."], "density_g_per_cm3": {"mean": 5.695, "standard_error": 0.034, "cells": 6}, "youngs_modulus_gpa": {"mean": 21.139, "standard_error": 1.23, "cells": 5}, "refractive_index": {"mean": 5.283, "standard_error": 0.089, "cells": 4}, "tauc_gap_ev": {"mean": 0.412, "standard_error": 0.019, "cells": 4}, "mean_coordination": {"mean": 2.553, "standard_error": 0.043, "cells": 6}, "mean_bond_length_angstrom": {"mean": 2.849, "standard_error": 0.008, "cells": 6}, "formation_energy_ev_per_atom": {"mean": 0.055, "standard_error": 0.002, "cells": 6}, "neighbours": {"S": {"Sn": {"number": 2.214, "median_distance_angstrom": 2.604}, "Te": {"number": 0.357, "median_distance_angstrom": 2.471}}, "Sn": {"S": {"number": 1.938, "median_distance_angstrom": 2.604}, "Te": {"number": 2.292, "median_distance_angstrom": 2.978}}, "Te": {"S": {"number": 0.029, "median_distance_angstrom": 2.471}, "Sn": {"number": 0.216, "median_distance_angstrom": 2.978}, "Te": {"number": 2.149, "median_distance_angstrom": 2.875}}}, "spectrum": {"note": "Near and below the gap it includes the defect states that so fast a quench leaves.", "photon_energy_ev": [0.4, 0.9, 1.4, 1.9, 2.4, 2.9, 3.4], "epsilon_2": [1.791, 12.723, 19.925, 21.982, 20.869, 17.645, 13.198]}, "notes_on_the_results": {"remarks": ["2 of the 6 melts showed Bragg peaks at first, and ended amorphous only when cooled again, faster.", "Cell 1 gave no response to a field. The electrons didn't reach self-consistency.", "Cell 2 gave no response to a field. Its Born charges missed their sum rule by over 0.1 e an atom, as a stalled run's can, and it is left out.", "Cell 3 gave no response to a field. The electrons didn't reach self-consistency.", "Cell 4 gave no response to a field. Its gap in r²SCAN is under 0.25 eV, which is too narrow for a finite field.", "Cell 5 gave no elastic constants. The learned potential, which proposes the ions' moves, kept sliding into other minima.", "HSE06's highest filled and lowest empty levels at Γ, which may be a defect's, lie 0.56, 0.64, 0.51, 0.56 eV apart in the cells. It puts the six levels on each side of the gap 0.26 eV further apart, on average, than r²SCAN does.", "The cells' own indices are 5.377, 5.408, 5.330, 5.012, and those cells' mean density is 5.670 g/cm³.", "These cells' mean spectrum absorbs at the index's wavelength (α is about 90,000 cm⁻¹), so that figure is the real part."]}, "run_times": ["melt and quench on a learned NEP in LAMMPS, and an anneal on PET-MAD-S 1.6, 6 runs (100 atoms): 823 to 995 s each on 4 vCPUs (AMD EPYC).", "r²SCAN+rVV10 relaxation in VASP, 6 runs (100 atoms): 1,017 to 2,514 s each on 16 vCPUs (AMD EPYC, Intel Xeon).", "r²SCAN response to a field in VASP, with no result, 3 runs: 103 to 10,444 s each on 16 vCPUs (AMD EPYC, Intel Xeon).", "r²SCAN+rVV10 elastic constants in VASP, 5 runs (100 atoms): 1,126 to 1,966 s each on 16 vCPUs (AMD EPYC, Intel Xeon).", "HSE06 levels in VASP, 4 runs (100 atoms): 219 to 490 s each on 16 vCPUs (AMD EPYC, Intel Xeon).", "r²SCAN optical spectrum in VASP, 4 runs (100 atoms): 561 to 960 s each on 16 vCPUs (AMD EPYC).", "r²SCAN response to a field in VASP (100 atoms): 15,809 s on 16 vCPUs (AMD EPYC).", "r²SCAN+rVV10 elastic constants in VASP, with no result: 210 s on 16 vCPUs (AMD EPYC)."]}